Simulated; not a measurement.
{"formula": "SrF2", "space_group": "Fm-3m", "property": "relaxed structure and ground state", "method": {"name": "revPBE", "program": "dft", "in_general": "The crystal is relaxed with density functional theory in a plane-wave PAW code, using revPBE, a GGA functional, with spin. DFT starts from a learned potential's guess (PET-MAD or PET-OMat) where that lies near the starting structure, and from the starting structure too where the guess goes far. A few collinear magnetic orders are tried wherever a moment survives, and the relaxation keeps the starting symmetry unless such an order lowers it. All this is at 0 K, for perfectly ordered crystals, without zero-point energy, spin–orbit coupling, a Hubbard U or long-range dispersion forces."}, "values": {"volume_Å3_per_atom": 17.45, "density_g_per_cm3": 3.99, "formation_energy_eV_per_atom": -3.807, "band_gap_eV": 6.85, "least_direct_gap_eV": 6.96, "magnetic_order": "none"}, "structure": {"cell": {"a": 5.938}, "sites": [["Sr", "4a", 0, 0, 0], ["F", "8c", 0.25, 0.25, 0.25]], "relaxed_in": "revPBE", "starting_structure": "a measured one from the Crystallography Open Database", "before_relaxation": {"space_group": "Fm-3m", "cell": {"a": 5.8}, "sites": [["Sr", "4a", 0, 0, 0], ["F", "8c", 0.25, 0.25, 0.25]]}}, "measured": ["Measured at an unlisted temperature: a = 5.800 Å (Wyckoff, Crystal Structures, volume 1, 1963; COD 9009043). The relaxed volume is 7.3% larger."], "notes_on_the_results": {"notes": ["Relaxed SrF₂: space group Fm-3m, 3 atoms in the primitive cell, 17.45 Å³ per atom, 3.99 g/cm³", "Neighbours: Sr has 8 F at 2.57 Å [SrF₈ cube]. F has 4 Sr at 2.57 Å.", "Formation energy: −3.807 eV per atom, from fcc Sr (space group Fm-3m, ferromagnetic in revPBE, unlike the real metal) and F₂ molecules.", "Magnetism: no moments survive from a start with parallel spins.", "Band gap (revPBE): 6.85 eV, indirect, from X to Γ. The least direct gap is 6.96 eV, at Γ."]}, "run_times": {"this_calculation": ["revPBE single point, 2 runs (3 atoms): 1 s (6×6×6 k-mesh, spin-polarised) and 1 s (9×9×9 k-mesh) on 4 vCPUs (Intel Xeon).", "revPBE relaxation (3 atoms, 6×6×6 k-mesh, 5 steps): 2 s on 4 vCPUs (Intel Xeon).", "revPBE single point with band energies, 2 runs (3 atoms, 6×6×6 k-mesh): 1 s (bands at 46 k-points) and 1 s (bands at 6 k-points) on 4 vCPUs (Intel Xeon).", "Together these used 24 vCPU-seconds."]}}